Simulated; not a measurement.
{"property": "binding of a point defect to a dislocation", "host": "InP", "host_structure": "zinc-blende", "dislocation": "90° Shockley partial", "burgers_vector": "1/6⟨112⟩, 2.41 Å long", "line": "⟨110⟩", "glide_plane": "{111}", "core": "P core", "form": "glide set, with the double-period reconstruction", "defect": "Ge in place of P", "series": ["Substitutes for P, and its vacancy, at the 90° Shockley partial (P core; double period) in InP, by defect", "Ge in place of P at the dislocations of InP, by dislocation"], "definition": "The defect's energy in the perfect crystal less that at its best place found at the core, each over the same cell without it, so that a positive value means attraction. The defect is defined by the atoms added and removed, and may take any shape. The main value has the Fermi level at the middle of each method's own gap, and on each side the charge that HSE06 makes stable there, among those found. The cores' own bands keep their filling.", "cell": "A periodic cell of 576 atoms, 16.7 Å long along the line, has two straight dislocations of opposite sign, joined by a ribbon of intrinsic stacking fault. Each lies 20 Å from the nearest other, and the cell was strained to cancel its mean stress, except along the line. The two cores are chemically unlike, and can carry opposite charges, which shifts each one's electrostatic potential. One dislocation takes the defect.", "method": "Plane-wave PAW DFT in our DFT code, at 0 K, with no vibrations or spin–orbit coupling. Every run has a cutoff of 330 eV (the middle of its fade, and below the program's default for many elements) and Gaussian smearing of 0.01 eV. r²SCAN relaxed the structures, at its own lattice. The values in HSE06 and a dielectric-dependent r²SCAN hybrid (10.3% exact exchange, which is 1/ε∞ in r²SCAN) are single points on those. Each supercell's energy follows our DFT code's search for lower electronic states, magnetic ones included. The reference is a perfect supercell of 576 atoms with the same length along the line. Forces are under 0.02 eV/Å, at the k-point (¼, ¼, ¼). Charged cells have Kumagai and Oba's correction, with r²SCAN's static permittivity (a mean of 12.7), and the two cells are aligned by the potential at the atoms farthest from the cores. A charge counts only where our own test finds its carriers bound to the defect, and not spread through the cell or along a core. A carrier that only a hybrid's own relaxation would trap is missed.", "search": "At the core the learned potential PET-MAD made 66 relaxations, from unlike sites and from random leaps. At each charge of the main search another learned potential relaxed 46 starts. DFT relaxed 12 structures: the lowest of those and some sites picked for their strain or bonding, and at other charges its own lowest and some with a bond opened. The perfect crystal was searched likewise, with 7 in DFT.", "known_errors": "This kind of calculation missed its small check against measurements. In Si, r²SCAN binds neutral O 44% and neutral B 90% more strongly than measured, and neutral Au 53% more weakly, though measurements average over sites. A weaker check of sites, mostly against images of nitride alloys, passed with 9 of 10: in eight cases in GaN, AlN and diamond (four from one experiment) r²SCAN puts the solute on the observed side of the core, as its size alone would, and in GaN it picks the dislocation that gathers more Al, but not the one that gathers more Mg. Binding energies in other hosts, and the charge levels, are unchecked. In 15 repeats, a cell with 1.8 times the atoms changed r²SCAN's binding by 0.025 eV (3%) on average, and by up to 0.08 eV (20%) for a charged dopant in GaAs. In 5, a longer line changed it by 0.016 eV (1%) on average. In 29 random cases, two searches from different seeds, one twice as wide and neither with exchanges of atoms, gave main values within 0.05 eV in 25. For a vacancy and an interstitial in SiC they differed by 0.6 and 0.7 eV (19 and 66%). In 6 cases the energy at some charge differed by over 0.1 eV, so the other charges and the levels are less sure. On 67 bindings in 14 semiconductors, r²SCAN in VASP differed by 0.024 eV (2%) on average, and at most by 0.18 eV (43%), for Cu in InP. That leaves out five in which VASP ended in another spin state, and those in which it gave no value. In 58 tests of r²SCAN, PBEsol and RPBE on small cells, these settings gave forces within 0.5% of those at 600 eV with the default cores.", "doubts": ["A charged defect's binding here includes the electrostatic potential of a charged line, which depends on the distance to the other core, and in a real crystal on its screening."], "charge": {"at_the_core": -1, "in_the_perfect_crystal": -1}, "binding_energy_eV": {"r²SCAN": 1.01, "HSE06": 1.05, "dielectric-dependent r²SCAN hybrid": 1.04}, "agreement": "All find attraction. They span 0.04 eV, or 4% of their mean size.", "by_charge": {"+3": {"r²SCAN at the core": "not calculated", "r²SCAN in the perfect crystal": "leaves holes in a band"}, "+2": {"r²SCAN at the core": "not calculated", "r²SCAN in the perfect crystal": "leaves holes in a band"}, "+1": {"r²SCAN at the core": "changes the other dislocation's bonds, probably by passing carriers to it", "r²SCAN in the perfect crystal": "4 In at 2.57–2.63 Å, 0.0 μB"}, "0": {"r²SCAN at the core": "leaves holes in a band", "r²SCAN in the perfect crystal": "4 In at 2.57–2.62 Å, 1.0 μB"}, "−1": {"r²SCAN at the core": "1 P + 3 In at 2.38–2.67 Å, 0.0 μB", "r²SCAN in the perfect crystal": "4 In at 2.56 Å, 0.0 μB", "binding_eV": {"r²SCAN": 1.01, "HSE06": 1.05}}}, "charge_levels": {"about": "Transitions between the charges that count, in eV above the perfect crystal's valence edge, so with no shallow, hydrogen-like ones. HSE06 has only the charges that r²SCAN makes stable in or near its gap, at the core or in the crystal. The core's are given only within the window in which the clean core stays neutral, as judged by the clean array's bands and by opening a bond to trap two carriers. Here it's narrowed by a deeper trap, which separate runs found by relaxing a guest's charged form without the guest.", "r²SCAN": {"crystal's_gap": 1.03, "in_the_perfect_crystal": {"0/−1": 0.12}, "window": [0.49, 0.97], "at_the_core": "none found", "binding_eV_with_the_Fermi_level_at_the_window's_ends": [1.01, 1.01]}, "HSE06": {"crystal's_gap": 1.36, "in_the_perfect_crystal": {"0/−1": 0.22}, "window": [0.55, 1.23], "at_the_core": "none found", "binding_eV_with_the_Fermi_level_at_the_window's_ends": [1.05, 1.05]}}, "by_place": {"about": "r²SCAN's binding at each unlike place that it relaxed, with the charge −1 there and in the perfect crystal.", "columns": ["x from the core's middle (Å)", "y", "the clean site's volume (% over the crystal's)", "nearest atoms", "binding (eV)"], "rows": [[-0.7, -0.1, -4.6, "1 P + 3 In at 2.38–2.67 Å", 1.01], [0.9, -0.1, -5.8, "1 P + 3 In at 2.38–2.65 Å", 0.99], [-2.8, -0.1, -2.3, "1 P + 3 In at 2.38–2.64 Å", 0.77], [0.2, 3.4, 5.4, "4 In at 2.58–2.62 Å", 0.53], [-9.6, 10.3, 0.1, "4 In at 2.56 Å", 0.03, "between the dislocations"], [-2.4, -3.6, -5.9, "4 In at 2.51–2.53 Å", -0.14]]}, "structures_in_r²SCAN": {"about": "Of the main states. Atoms are given in Å from the guest, with z along the line, and at the core y normal to {111}. The crystal's nearest neighbours are 2.56 Å apart. A Löwdin charge depends on its basis, and suits only a comparison of the two places.", "clean_core": {"period_ang": 8.35, "in_8.35_ang_of_line": {"rings_of_3_4_5_or_7_atoms": {"5": 4, "7": 8}, "atoms_without_their_four_usual_neighbours": {"P bonded to 3 In and 1 P": 4}}, "shortest_and_longest_bonds_ang": {"In–P": [2.49, 2.71], "P–P": [2.24, 2.24]}, "least_and_greatest_bond_angle_deg": [92, 133]}, "at_the_core": {"ang_from_the_core's_middle": 0.7, "side": "level with its middle", "clean_site's_Voronoi_volume_percent_over_the_crystal's": -4.6, "clean_site's_neighbours": {"In": 3, "P": 1}, "electron's_potential_energy_at_the_clean_site_over_the_far_atoms'_eV": -0.92, "nearest_atoms": "1 P + 3 In at 2.38–2.67 Å", "ang_off_its_site": 0.05, "host_atoms_that_moved_over_0.3_bonds": 0, "Lowdin_charge_e": -0.16, "moment_added_to_the_cell_muB": 0.0, "charge_correction_eV": 0.05, "atoms": ["Ge 0.00 0.00 0.00", "P -2.23 0.00 0.84", "In 1.55 1.10 1.73", "In 0.63 -2.47 -0.68", "In 0.09 1.07 -2.44", "In -3.47 1.04 -1.11", "In -2.73 -2.49 1.08", "P -2.23 0.13 -3.15", "P 0.94 3.60 1.30", "P -1.66 -3.46 -0.98", "P 3.85 0.14 1.03", "P 1.89 -3.39 1.32", "In 0.90 -2.44 3.47", "P 1.68 0.02 4.14", "In -0.42 4.39 -0.82", "In -3.20 1.05 3.02", "P 1.61 0.03 -4.25"]}, "in_the_perfect_crystal": {"nearest_atoms": "4 In at 2.56 Å", "ang_off_its_site": 0.0, "host_atoms_that_moved_over_0.3_bonds": 0, "Lowdin_charge_e": -0.38, "moment_added_to_the_cell_muB": 0.0, "charge_correction_eV": 0.05, "atoms": ["Ge 0.00 0.00 0.00", "In -1.21 0.85 2.09", "In -1.21 0.85 -2.09", "In 0.00 -2.56 0.00", "In 2.41 0.85 0.00", "P -0.01 0.00 4.20", "P -0.01 0.00 -4.20", "P 2.44 3.43 0.00", "P -1.22 3.43 2.11", "P -1.22 3.43 -2.11", "P -2.42 -3.44 0.00", "P 3.65 0.01 2.09", "P 1.21 -3.44 2.09", "P 1.21 -3.44 -2.09", "P 3.65 0.01 -2.09", "P -3.64 0.01 2.11", "P -3.64 0.01 -2.11"]}}, "run_times": ["r²SCAN relaxation of the host alone in the dipole's cell, with a search for lower electronic states, in our DFT code (576 atoms): 53 s on one H100.", "a search of a defect's sites and shapes, with the learned potential PET-MAD, 2 runs (576 atoms): 135 to 246 s each on 16 vCPUs (AMD EPYC, Intel Xeon).", "r²SCAN relaxation of the defect in the dipole's cell, with a search for lower electronic states, in our DFT code, 12 runs (576 atoms): 49 to 657 s each on one H100.", "relaxations with a learned potential, and not DFT, 8 runs (576 atoms): 4 to 7 s each on one shared H100.", "HSE06 single point of the defect in the dipole's cell, with a search for lower electronic states, in our DFT code (576 atoms): 124 s on one H100.", "HSE06 single point of the host alone in the dipole's cell, with a search for lower electronic states, in our DFT code (576 atoms): 114 s on one H100.", "r²SCAN relaxation of carriers that the clean core traps, in the dipole's cell, with a search for lower electronic states, in our DFT code (576 atoms): 789 s on one H100.", "r²SCAN relaxation of carriers that the clean core traps, in the dipole's cell, with a search for lower electronic states, in our DFT code (576 atoms): 63 s on one H200.", "HSE06 single point of carriers that the clean core traps, in the dipole's cell, with a search for lower electronic states, in our DFT code (576 atoms): 121 s on one H100.", "dielectric-dependent r²SCAN hybrid single point of the defect in the dipole's cell, with a search for lower electronic states, in our DFT code (576 atoms): 158 s on one H100.", "dielectric-dependent r²SCAN hybrid single point of the host alone in the dipole's cell, with a search for lower electronic states, in our DFT code (576 atoms): 139 s on one H200.", "r²SCAN relaxation of the host alone in the perfect supercell, with a search for lower electronic states, in our DFT code (576 atoms): 46 s on one H100.", "r²SCAN relaxation of the defect in the perfect supercell, with a search for lower electronic states, in our DFT code, 5 runs (576 atoms): 52 to 182 s each on one H200.", "r²SCAN relaxation of the defect in the perfect supercell, with a search for lower electronic states, in our DFT code, 2 runs (576 atoms): 97 to 125 s each on one H100.", "HSE06 single point of the defect in the perfect supercell, with a search for lower electronic states, in our DFT code, 3 runs (576 atoms): 107 to 338 s each on one H200.", "HSE06 single point of the host alone in the perfect supercell, with a search for lower electronic states, in our DFT code (576 atoms): 111 s on one H200.", "dielectric-dependent r²SCAN hybrid single point of the defect in the perfect supercell, with a search for lower electronic states, in our DFT code (576 atoms): 157 s on one H100.", "dielectric-dependent r²SCAN hybrid single point of the host alone in the perfect supercell, with a search for lower electronic states, in our DFT code (576 atoms): 148 s on one H200."]}